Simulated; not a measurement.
{"formula": "Mg5Pd2", "space_group": "P6_3/mmc", "property": "dilute substitutional solute", "of": {"solute": "Mn"}, "method": {"name": "r²SCAN supercell, relaxed in a fixed cell and corrected for its strain", "program": "dft", "known_error": "In pure non-magnetic metals, plain r²SCAN missed 22 measured heats of solution by 0.13 eV on average and up to 0.5, 32 changes of volume by 0.6 Å³ and up to 3.8, with transition metals' the worst, and 18 bindings with a vacancy by 0.07 eV and up to 0.2, and all three heats at saturation were 0.3 to 0.7 eV too high; no compound was checked."}, "notes": ["One atom of Mn took the place of one of Mg or Pd in a supercell of 84 atoms that repeats every 11.9 Å, and the atoms were relaxed in the fixed cell. Each of five unlike sites was calculated.", "An element's sites are numbered in the order in which the structure lists them."], "caution": "The crystal's structure or ground state is in some doubt; see the notes after the results.", "values": {"replaces": "Mg", "site": ["Mg", "2a", 0, 0, 0], "heat_of_solution_from_its_element_eV": 0.2, "chemical_potential_of_the_replaced_atom_for_that_heat_from_its_element_eV": -0.11, "heat_of_solution_at_saturation_eV": 0.2, "change_of_volume_Å3_per_solute_atom": -3.2, "solute_moment_μB": 4.1}, "structure": {"cell": {"a": 8.667, "c": 8.125}, "sites": [["Mg", "2a", 0, 0, 0], ["Mg", "6h", 0.5403, 0.0806, 0.25], ["Mg", "12k", 0.1931, 0.3862, 0.0627], ["Pd", "2c", "1/3", "2/3", 0.25], ["Pd", "6h", 0.8772, 0.7544, 0.25]], "relaxed_in": "r²SCAN", "starting_structure": "a measured one from the Crystallography Open Database"}, "ground_state": {"method": "r²SCAN", "program": "dft", "energy_above_hull_meV_per_atom": 0, "magnetic_order": "none"}, "notes_on_the_results": {"notes": ["Its heat of solution on Mg1 is 0.20 eV, counted from antiferromagnetic δ-Mn (space group Im-3m, lower in r²SCAN than its usual form). That is for the growth of the host that favours the solute most, with a chemical potential, counted from the element at 0 K, of −0.11 eV for Mg, in equilibrium with solid Mg₂Pd from the Materials Project. The heat would be 0.38 eV on Mg3, 0.48 eV on Pd2, 0.51 eV on Mg2 and 1.23 eV on Pd1, in the growth that favours each. So those differences needn't be site preferences. The Mn prefers the site of Mg1 to that of Pd2 by 0.37 eV where the host is grown poorest in Mg, and the site of Mg1 to that of Pd2 by 0.24 eV where it is poorest in Pd. None of the compounds of Mn that were calculated would form first in that growth, so the heat at saturation is the same. The higher the heat at saturation, the less dissolves.", "With the Mn on Mg1, relaxing moves the nearest atoms: 6 Pd by 0.03 Å inwards; 6 Mg by 0.06 Å inwards. The Mn stays on the site, and as nearest neighbours has 6 Pd at 2.72 Å and 6 Mg at 2.89 Å. By the cell's stress and the host's bulk modulus, each atom of Mn would shrink the crystal by 3.2 Å³, or 17% of a mean atom's volume. The Mn has a moment of 4.09 μB. A real solute's may fluctuate or be screened, which this calculation can't show, and its size and heat depend on it. The cell has a net moment of 4.22 μB, along the solute's.", "On Mg3 the Mn would change the volume by −2.9 Å³, has a moment of 4.14 μB, and has 4 Pd at 2.57 to 2.85 Å and 6 Mg at 2.85 to 3.08 Å. On Pd2 it would change the volume by +6.9 Å³, has a moment of 4.05 μB, and has 10 Mg at 2.74 to 3.01 Å and 2 Pd at 2.86 Å. On Mg2 it would change the volume by −3.3 Å³, has a moment of 4.30 μB, and has 3 Pd at 2.72 to 3.07 Å and 10 Mg at 3.07 to 3.28 Å. On Pd1 it would change the volume by +7.1 Å³, has a moment of 3.97 μB, and has 9 Mg at 2.69 to 3.09 Å.", "No site between the atoms was calculated. Each cell was relaxed again after the Mn had been pushed 0.3 Å off its place, so that no symmetry could hold it. That gained no more than 0.02 eV. A lower form may still have been missed. Zero-point motion and the entropy of vibrations are left out.", "The remaining notes are on the crystal's structure and ground state.", "Learned potentials relaxed some other structures of this formula and put them higher, and DFT didn't calculate them, so one may still be lower."]}, "run_times": {"this_property": ["Choice of a supercell: 1 s on 16 vCPUs (Intel Xeon).", "r²SCAN single point, 13 runs: from 17 s (28 atoms, 324 k-points) to 15 min (84 atoms, 108 k-points, spin-polarised) on 16 vCPUs (AMD EPYC), summing to 56 min.", "r²SCAN relaxation in a fixed cell, 20 runs (84 atoms, 3×3×3 k-mesh): from 46 s (4 steps) to 7.5 min (spin-polarised, 4 steps) on 16 vCPUs, summing to 64 min.", "Together these used 32 vCPU-hours.", "Its runs, timed or not, include those on the perfect crystal, but not any shared ones behind its elements' energies and its competing phases."]}}